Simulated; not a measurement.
{"formula": "MgRuRhSi", "space_group": "F-43m", "property": "Bader charges", "method": {"name": "r²SCAN, with Bader's analysis of the density", "program": "our DFT code", "known_error": "In our tests on over 100 crystals, our DFT code's and VASP's mean charges of an element differed by 0.01 e in the median, and by about 0.3 e at most, in perchlorates, where our DFT code's match a calculation with all the electrons."}, "notes": ["A Bader charge is not an oxidation state: in a salt it's usually smaller, and in an alloy it also counts how the atoms share the space.", "Our own script averages the atoms' charges, and gives any maximum of the density on a bond between two like atoms of a non-metal or metalloid to those atoms.", "Electrons between the atoms, as in an electride, count as an atom's unless the density has a maximum there."], "structure": {"cell": {"a": 5.941}, "sites": [["Mg", "4a", 0, 0, 0], ["Ru", "4c", 0.25, 0.25, 0.25], ["Rh", "4d", 0.75, 0.75, 0.75], ["Si", "4b", 0.5, 0.5, 0.5]], "relaxed_in": "r²SCAN", "starting_structure": "a calculated one from the Open Quantum Materials Database"}, "values": {"mean_charges_e": {"Mg": 1.61, "Ru": -0.97, "Rh": -1.08, "Si": 0.44}, "mean_basin_volumes_Å3": {"Mg": 4.5, "Ru": 18.1, "Rh": 18.0, "Si": 11.8}}, "ground_state": {"method": "r²SCAN", "program": "our DFT code", "energy_above_hull_meV_per_atom": 16, "magnetic_order": "none"}, "run_times": {"this_property": ["Our DFT code, r²SCAN single point with Bader charges (4 atoms, 16×16×16 k-mesh): 13 s on 4 vCPUs (AMD EPYC)."]}}